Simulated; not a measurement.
{"formula": "ZrCo4Ga", "space_group": "F-43m", "property": "electric field gradients and quadrupole couplings", "method": {"name": "r²SCAN", "program": "dft", "known_error": "In our tests on 74 crystals, none a known magnet or with a U, 83 quadrupole couplings lay typically 10% from the measured ones, but small ones can be far off, and in four salts with nearly degenerate d orbitals Fe's Mössbauer splittings were mostly 1.6 to 3 times too large."}, "notes": ["The gradients are for atoms at rest. Vzz is the tensor's principal value of largest size. A coupling is the size of eQVzz/h, for the isotope's tabulated quadrupole moment Q (Stone, IAEA, INDC(NDS)-0833, 2021).", "The gradients are those of the magnetic state, whose order, uneven filling of the orbitals or slight distortion can give a site a gradient or an asymmetry that the structure's symmetry forbids. Where it makes a site's atoms differ, the largest is given. An NQR line leaves out the hyperfine field of that order, which would split it.", "The remaining notes are on the crystal's structure and ground state.", "r²SCAN puts the magnetic metals Cr, Fe and Co too low in energy beside many of their compounds, so one that has been made can seem unstable, most of all where that element is among its competing phases.", "r²SCAN can give a metal moments that are too large, or that the real one lacks, and can choose the wrong order."], "structure": {"cell": {"a": 6.809}, "sites": [["Zr", "4a", 0, 0, 0], ["Co", "16e", 0.6253, 0.6253, 0.6253], ["Ga", "4c", 0.25, 0.25, 0.25]], "relaxed_in": "r²SCAN", "starting_structure": "a calculated one from the Alexandria database"}, "values": {"sites": {"Zr": {"Vzz_1e21_V_per_m2": 0.0}, "Co": {"Vzz_1e21_V_per_m2": -4.81, "asymmetry": 0.0, "Vzz_axis": "along ⟨111⟩", "isotope": "59Co", "quadrupole_coupling_size_MHz": 48.8, "highest_NQR_line_MHz": 10.5}, "Ga": {"Vzz_1e21_V_per_m2": 0.0}}}, "ground_state": {"method": "r²SCAN", "program": "dft", "energy_above_hull_meV_per_atom": 91, "magnetic_order": "ferromagnetic"}, "notes_on_the_results": {"notes": ["Among the atoms of Co, Vzz lies along 4 different directions.", "By Löwdin's projections, Co's d orbitals hold 7.75 electrons, and dxy + dx²−y² − (dxz + dyz)/2 − dz² is +0.07, with z along the axis of Vzz. These counts move charge from anions to cations, so they compare only between sites with like neighbours, and to about 0.03 electron. A positive imbalance makes Vzz more positive, but uneven p orbitals, which aren't counted, often outweigh it."]}, "run_times": {"this_property": ["r²SCAN single point with electric field gradients (6 atoms, 17×17×17 k-mesh, spin-polarised): 35 s on 16 vCPUs (AMD EPYC).", "r²SCAN single point with electric field gradients (6 atoms, 13×13×13 k-mesh, spin-polarised): 78 s on 4 vCPUs (AMD EPYC).", "r²SCAN single point (6 atoms, 10×10×10 k-mesh, spin-polarised): 52 s on 4 vCPUs (AMD EPYC).", "Together these used 18 vCPU-minutes."]}}